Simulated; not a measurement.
{"formula": "La12Co5In", "space_group": "Immm", "property": "plasma frequency and Fermi velocity", "method": {"name": "r²SCAN", "program": "The DFT code and BoltzTraP2 26.3.1", "known_error": "In our tests on 28 metals, its plasma frequencies missed the measured ones by 13% in the median and were mostly too high, most of all in the magnets Fe and FeSn, at 1.7 and 2.6 times the measured."}, "notes": ["BoltzTraP2 interpolated the bands from 3736 irreducible k-points. The sums over the Fermi surface are at 300 K, without spin–orbit coupling. The plasma frequency is Drude's, unscreened. All electrons are taken to have one mean free path λ, which isn't calculated. Correlations that make electrons heavier are left out.", "These are the figures of the magnetic order that is given, and can change much with that order.", "The remaining notes are on the crystal's structure and ground state.", "r²SCAN puts the magnetic metals Cr, Fe and Co too low in energy beside many of their compounds, so one that has been made can seem unstable, most of all where that element is among its competing phases.", "r²SCAN can give a metal moments that are too large, or that the real one lacks, and can choose the wrong order."], "values": {"plasma_frequency_eV": 1.75, "rms_fermi_velocity_1e5_m_per_s": 2.29, "resistivity_times_mean_free_path_1e-16_ohm_m2": 39.7, "lowest_plasma_frequency_eV": 1.61, "highest_plasma_frequency_eV": 1.95, "resistivity_times_mean_free_path_along_best_axis_1e-16_ohm_m2": 32.1, "resistivity_times_mean_free_path_along_worst_axis_1e-16_ohm_m2": 47.1, "spin_polarisation_of_current_percent": -2}, "structure": {"cell": {"a": 9.806, "b": 10.118, "c": 10.38}, "sites": [["La", "8l", 0, 0.1887, 0.2143], ["La", "8m", 0.3183, 0, 0.3281], ["La", "8n", 0.2907, 0.1767, 0], ["Co", "2a", 0, 0, 0], ["Co", "4g", 0, 0.3323, 0], ["Co", "4j", 0.5, 0, 0.1125], ["In", "2c", 0.5, 0.5, 0]], "relaxed_in": "r²SCAN", "starting_structure": "a calculated one from the Alexandria database"}, "ground_state": {"method": "r²SCAN", "program": "dft", "energy_above_hull_meV_per_atom": 32, "magnetic_order": "ferrimagnetic"}, "notes_on_the_results": {"notes": ["The plasma frequency is 1.95 eV along a, 1.67 along c and 1.61 along b, with a root mean square of 1.75.", "The resistivity times λ is 32.1 × 10⁻¹⁶ Ω m² along a, 43.0 along c and 47.1 along b, with a harmonic mean of 39.7.", "The mean plasma frequency is 1.23 eV for the majority spin and 1.25 eV for the minority spin, which add in squares. In these sums the two spins have 0.35 and 0.29 states per eV and atom, with root-mean-square velocities of 2.18 and 2.41 × 10⁵ m/s. With one relaxation time, the current's spin polarisation is 2%, in favour of the minority spin."]}, "run_times": {"this_property": ["r²SCAN single point with band energies, 22 runs (18 atoms, 192 k-points, spin-polarised): from 94 s (bands at 38 k-points) to 12 min (bands at 415 k-points) on 16 vCPUs (Intel Xeon), summing to 2.0 h.", "BoltzTraP2, band interpolation and Boltzmann transport, 5 runs (18 atoms): from 4 s (22 bands, 38 irreducible k-points) to 14 s (24 bands, 1,245 irreducible k-points) on 4 vCPUs (AMD EPYC), summing to 36 s.", "BoltzTraP2, band interpolation and Boltzmann transport (18 atoms, 24 bands, 3,736 irreducible k-points): 58 s on 32 vCPUs (Intel Xeon).", "Together these used 33 vCPU-hours."]}}